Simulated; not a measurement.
{"formula": "Mo2Rh9Pd", "space_group": "P4/mmm", "property": "electric field gradients and quadrupole couplings", "method": {"name": "r²SCAN", "program": "dft", "known_error": "In our tests on 74 crystals, 83 quadrupole couplings of various elements lay typically 10% from the measured ones, and within 25% four times in five, though small ones can be far off."}, "notes": ["The gradients are for atoms at rest. Vzz is the tensor's principal value of largest size. A coupling is the size of eQVzz/h, for the isotope's tabulated quadrupole moment Q (Stone, IAEA, INDC(NDS)-0833, 2021). A site's number counts its element's sites in the structure's order."], "caution": "Some of these results are doubtful; see the notes after them.", "structure": {"cell": {"a": 3.834, "c": 11.465}, "sites": [["Mo", "2g", 0, 0, 0.3277], ["Rh", "1c", 0.5, 0.5, 0], ["Rh", "2e", 0, 0.5, 0.5], ["Rh", "2h", 0.5, 0.5, 0.3356], ["Rh", "4i", 0, 0.5, 0.173], ["Pd", "1a", 0, 0, 0]], "relaxed_in": "r²SCAN", "starting_structure": "a calculated one from the Alexandria database"}, "values": {"sites": {"Mo": {"Vzz_1e21_V_per_m2": 0.59, "asymmetry": 0.0, "Vzz_axis": "along c", "isotope": "95Mo", "quadrupole_coupling_size_MHz": 0.312, "highest_NQR_line_MHz": 0.094}, "Rh1": {"Vzz_1e21_V_per_m2": 1.36, "asymmetry": 0.0}, "Rh2": {"Vzz_1e21_V_per_m2": -2.43, "asymmetry": 0.21}, "Rh3": {"Vzz_1e21_V_per_m2": -2.47, "asymmetry": 0.0}, "Rh4": {"Vzz_1e21_V_per_m2": 0.84, "asymmetry": 0.37}, "Pd": {"Vzz_1e21_V_per_m2": null}}}, "ground_state": {"method": "r²SCAN", "program": "dft", "energy_above_hull_meV_per_atom": 23, "magnetic_order": "none"}, "notes_on_the_results": {"notes": ["In 10²¹ V/m², Vzz comes out as +0.56 (asymmetry 0.00) at Pd. That isn't given as a value, since it changes much with the k-points.", "At Mo, a coarser mesh of k-points changes the gradient by 8%.", "By Löwdin's projections, Mo's d orbitals hold 5.09 electrons, and dxy + dx²−y² − (dxz + dyz)/2 − dz² is +0.05, with z along the axis of Vzz. These counts move charge from anions to cations, so they compare only between sites with like neighbours, and to about 0.03 electron. A positive imbalance makes Vzz more positive, but uneven p orbitals, which aren't counted, often outweigh it.", "At Rh1, Rh2, Rh3 and Rh4, a coarser mesh of k-points may change the gradient by up to a quarter, or by 0.04 × 10²¹ V/m² where it is small."]}, "run_times": {"this_property": ["r²SCAN single point with electric field gradients (12 atoms, 1,152 k-points): 28 s on 16 vCPUs (Intel Xeon).", "r²SCAN single point with electric field gradients (12 atoms, 486 k-points): 37 s on 4 vCPUs (Intel Xeon).", "r²SCAN single point (12 atoms, 486 k-points): 59 s on 4 vCPUs (Intel Xeon).", "Together these used 14 vCPU-minutes."]}}